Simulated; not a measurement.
{"formula": "Y2O2(SO4)", "space_group": "I-42m", "property": "band gap", "method": {"name": "HSE06, without phonons or spin–orbit coupling, but for the values that name the coupling", "program": "dft"}, "notes": ["HSE06's band edges were sought on its k-mesh, at points where the ground state's bands lie at or near their edges, and where its own levels pointed to a narrower gap. So a place that symmetry doesn't fix is usually taken from those bands, and is only rough.", "Coordinates of k are in the reciprocal axes of the conventional cell."], "caution": "The crystal's structure or ground state is in some doubt; see the notes after the results.", "structure": {"cell": {"a": 4.005, "c": 14.234}, "sites": [["Y", "4e", 0, 0, 0.3239], ["S", "2a", 0, 0, 0], ["O", "4d", 0, 0.5, 0.25], ["O", "8i", 0.2092, 0.2092, 0.0613]], "relaxed_in": "r²SCAN", "starting_structure": "a guess, made by putting other elements into another crystal's structure, and relaxing or resizing it with learned potentials"}, "values": {"band_gap_eV": 7.04, "gap_type": "indirect", "valence_top_at": "near k = (0.28, 0.28, 1)", "conduction_bottom_at": "Γ", "least_direct_gap_eV": 7.21, "least_direct_gap_at": "Γ", "band_gap_with_spin_orbit_eV": 7.04}, "ground_state": {"method": "r²SCAN", "program": "dft", "energy_above_hull_meV_per_atom": 61, "band_gap_eV": 5.93, "magnetic_order": "none"}, "notes_on_the_results": {"notes": ["Spin–orbit coupling doesn't change the gap in r²SCAN on this structure, and so is taken not to change HSE06's.", "The remaining notes are on the crystal's structure and ground state.", "The crystal lies 61 meV per atom above another structure of this formula, one built by analogy with a form of La₂SO₆, in space group C2/c."], "on_the_method": {"known_error": "In our tests on 19 crystals other than halides to which it gave over 6 eV, HSE06 missed the measured gap, mostly an edge of absorption, by 0.65 eV on average, and was usually too narrow."}}, "run_times": {"this_property": ["HSE06 single point with band energies (9 atoms, 75 k-points, bands at 5 k-points): 10 s on 16 vCPUs (AMD EPYC).", "r²SCAN+SOC single point with band energies (9 atoms, 72 k-points, with a search for the band edges over many further k-points): 11 s on 16 vCPUs (AMD EPYC).", "Together these used 5.6 vCPU-minutes.", "Of these, the runs added for a study of the band edges with spin–orbit coupling (methods run: r²SCAN+SOC) used 2.9 vCPU-minutes.", "A calculation may also rest on runs that weren't added for it."]}}